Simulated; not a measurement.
{"formula": "Mo3AuN", "space_group": "Pm-3m", "property": "plasma frequency and Fermi velocity", "method": {"name": "r²SCAN", "program": "The DFT code and BoltzTraP2 26.3.1", "known_error": "In our tests on 28 metals, its plasma frequencies missed the measured ones by 13% in the median and were mostly too high, most of all in the magnets Fe and FeSn, at 1.7 and 2.6 times the measured."}, "notes": ["BoltzTraP2 interpolated the bands from 280 irreducible k-points. The sums over the Fermi surface are at 300 K, without spin–orbit coupling. The plasma frequency is Drude's, unscreened. All electrons are taken to have one mean free path λ, which isn't calculated. Correlations that make electrons heavier are left out."], "structure": {"cell": {"a": 4.11}, "sites": [["Mo", "3c", 0, 0.5, 0.5], ["Au", "1a", 0, 0, 0], ["N", "1b", 0.5, 0.5, 0.5]], "relaxed_in": "r²SCAN", "starting_structure": "a calculated one from the Open Quantum Materials Database"}, "values": {"plasma_frequency_eV": 5.29, "rms_fermi_velocity_1e5_m_per_s": 4.3, "resistivity_times_mean_free_path_1e-16_ohm_m2": 8.11}, "ground_state": {"method": "r²SCAN", "program": "dft", "energy_above_hull_meV_per_atom": 123, "magnetic_order": "none"}, "notes_on_the_results": {"notes": ["On their own k-mesh, these sums have 0.80 states per eV and atom at the Fermi level."]}, "run_times": {"this_property": ["r²SCAN single point with band energies, 5 runs (5 atoms, 686 k-points): from 8 s (bands at 56 k-points) to 20 s (bands at 320 k-points) on 4 vCPUs (Intel Xeon), summing to 72 s.", "BoltzTraP2, band interpolation and Boltzmann transport, 3 runs (5 atoms): from 4 s (4 bands, 56 irreducible k-points) to 7 s (6 bands, 280 irreducible k-points) on 4 vCPUs (AMD EPYC), summing to 16 s.", "Together these used 5.9 vCPU-minutes."]}}